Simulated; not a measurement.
{"formula": "Zr3Pd4Sb4", "space_group": "I-42m", "property": "refractive index and optical absorption", "method": {"name": "r²SCAN by independent particles, moved to HSE06's gap, without excitons, local fields, phonons or spin–orbit coupling", "program": "dft", "known_error": "In our tests on 54 crystals with direct gaps over 1.2 eV, it missed the refractive index measured below the gap by 3% on average, while Abbe numbers were about a quarter too high, and absorption near the edge was often only half the measured."}, "notes": ["If p, d or f levels of Sb form a band edge, spin–orbit coupling mixes them, which can brighten a weak or forbidden transition, though not one that parity forbids, and can shrink the spread between polarisations.", "The onsets share the error of HSE06's gap. In our tests on nine compounds of Pd, Pt or Ir without moments, none an oxide, fluoride or chloride, HSE06 missed the measured gap by 0.3 eV on average, either way."], "caution": "Some of these results are doubtful; see the notes after them.", "structure": {"cell": {"a": 6.347, "c": 12.518}, "sites": [["Zr", "2a", 0, 0, 0], ["Zr", "4d", 0, 0.5, 0.25], ["Pd", "8i", 0.2401, 0.2401, 0.1288], ["Sb", "4c", 0, 0.5, 0], ["Sb", "4e", 0, 0, 0.2604]], "relaxed_in": "r²SCAN", "starting_structure": "a calculated one from the Open Quantum Materials Database"}, "values": {"refractive_index_at_long_wavelengths": 4.04, "electronic_permittivity": 16.4, "refractive_index_at_589_nm": 5.67, "refractive_index_at_589_nm_by_polarisation": {"across c": 5.51, "along c": 5.99}, "birefringence_at_long_wavelengths": 0.019, "birefringence_at_589_nm": 0.483, "abbe_number": null, "onset_of_direct_absorption_at_1_per_μm_eV": 1.44, "onset_above_band_gap_eV": 0.5, "onset_of_direct_absorption_at_10_per_μm_eV": 1.73, "direct_absorption_at_589_nm_per_μm": 40, "efficiency_of_an_ideal_solar_cell_0.5_μm_thick_by_direct_absorption_percent": 18.6}, "ground_state": {"method": "r²SCAN", "program": "dft", "energy_above_hull_meV_per_atom": 0, "magnetic_order": "none"}, "notes_on_the_results": {"notes": ["Every transition is moved up by 0.21 eV, which makes the least direct gap 1.36 eV, as in HSE06. The band gap in HSE06 is 0.94 eV, and without phonons nothing is absorbed between the two.", "The transition across r²SCAN's least direct gap, at Γ, is weak: its Kane energy 2|p|²/m is 0.07 eV, as a mean over polarisations (0.11 across c and 0.00 along c). That is summed over the 2 transitions within about 0.03 eV of the lowest. The first transition at that point whose mean Kane energy is 1 eV or more lies 0.99 eV higher.", "Some polarisation reaches 1 per μm at 1.43 eV, and at 1.51 eV all of them do, a spread of 0.08 eV. By axis, it is first reached at 1.43 eV across c and 1.51 eV along c.", "Up to 8 eV, the mean ε₂, smoothed, has a peak of 26 at 2.4 eV.", "Light of 589 nm lies above the direct gap, so the index there is the real part of a complex one, which we haven't tested and which can change fast with the wavelength. The mean index doesn't rise from 656 nm to 486, where it is 5.59 and 4.22, so it has no Abbe number.", "Sunlight (AM1.5G) offers 51.2 mA/cm² above the band gap of 0.94 eV, of which a film 500 nm thick on a mirror, with no reflection at its front, absorbs 31.4 by direct transitions. With only the radiative loss of a perfect absorber with that gap, a film's efficiency would be 18.6%. With so indirect a gap a real film also absorbs with a phonon's help, as silicon does, and could be far more efficient.", "Spin–orbit coupling, which is left out, narrows the least direct gap by 0.05 eV, and may move the onsets by as much.", "The remaining notes are on the crystal's structure and ground state.", "Without spin–orbit coupling, a narrow gap in r²SCAN of a compound of Sb, Te, Hg or Tl can be too wide as well as too narrow."]}, "run_times": {"this_property": ["HSE06 single point with band energies (11 atoms, 75 k-points, bands at 5 k-points): 1.7 min on 16 vCPUs (AMD EPYC).", "r²SCAN single point with independent-particle optics, 2 runs (11 atoms, 147 k-points): 31 s (1 k-point for the optics, 52 empty bands) and 9.1 min (83 empty bands) on 4 vCPUs (AMD EPYC).", "Together these used 65 vCPU-minutes."]}}